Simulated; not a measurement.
{"formula": "InN", "space_group": "P6_3mc", "property": "a dopant's or impurity's charge states, levels and formation energy", "of": {"defect": "Nb on In's site"}, "series": ["Guests on In's site in InN (P6_3mc)", "Nb on In's site in different crystals"], "results": {"r²SCAN": {"method": {"name": "r²SCAN supercell at one k-point, searched from several starting structures in PBEsol, corrected for its size, and set against HSE06's band edges, with the energies of the states that are stable or nearly so from a larger supercell of 140 atoms at four k-points", "program": "VASP 6.6.1 for the supercells and the alignment of the band edges, and our DFT code for the host's permittivities, gap in HSE06 and competing phases, with our own scripts for the search, the relaxations and the size correction", "known_error": "As it's run here, against 33 measured levels of 4d and 5d metals on a site (21 in Si or Ge), this method was 0.18 eV off on average, or 14% of the gap (35% at worst), and mostly too high, where guessing mid-gap is 26% off. Any that it didn't find in the gap (5) count as at its edge. That passed our mark. For impurities of all sorts it missed our pass mark in Ge, since it lacked over a fifth of the levels and it often mistook the change from one guest to another: 29 levels were 24% of the gap off on average, and mostly too high. The tests of the method as it's run here weren't blind: the calculation, and our rules for which values count, were refined after results on those cases had been seen, though nothing was fitted to them. Formation energies were checked only for 8 interstitial 3d metals in Si, and were 0.43 eV (16%) from measured ones on average, and mostly too low.", "formation_energies": "They are VASP's, all raised by 0.01 eV, which is our DFT code's difference from it on single points at a charge of +2, each with its own elements. That is because VASP's PAW files here are lighter."}, "values": {"host_band_gap_in_HSE06_eV": 0.68, "stable_charges": [2, 1, 0], "further_charges_may_be_stable": true, "transition_levels": [{"charges": "+2/+1", "rests_on": "a hydrogen-like model with r²SCAN's band mass", "above_valence_band_eV": 0.66, "below_conduction_band_eV": 0.02, "kind": "shallow donor"}, {"charges": "+1/0", "rests_on": "a hydrogen-like model with r²SCAN's band mass", "above_valence_band_eV": 0.67, "below_conduction_band_eV": 0.01, "kind": "shallow donor"}], "formation_energy_with_fermi_level_at_valence_band_top_eV": {"+2": -2.68, "+1": -2.02, "0": -1.35}, "formation_energy_with_fermi_level_in_mid_gap_eV": -2.0, "growth_for_these_energies": {"chemical_potentials_from_elements_at_0_K_eV": {"Nb": -2.58, "In": 0.0}, "in_equilibrium_with": ["elemental In", "solid Nb₅N₆ from the Materials Project"]}}, "bader_charges": {"method": "Bader's partition of r²SCAN's density in our DFT code, on VASP's structures and spins, in units of e. They are usually much smaller than formal charges.", "by_the_cell's_charge": {"+2": {"guest": 2.38, "atom_that_it_replaces": 1.55, "nearest_neighbours": [{"element": "N", "count": 4, "mean_charge": -1.55, "in_the_perfect_crystal": -1.55}]}}}, "second_code": {"method": "Our DFT code repeated the stable states in r²SCAN as single points on VASP's structures and spins, with its own PAW files and its own energies of the elements. It then searched each for a lower electronic state, with the spin free and the atoms held. The structures, the band edges, any change in a larger supercell and any hydrogen-like estimate are taken from the first calculation, so those aren't checked.", "formation_energy_from_the_elements_in_mid_gap": {"VASP_eV": -4.59, "dft_eV": -4.58, "difference_as_percent": 0.2}, "search_by_charge": {"+2": "It found no state more than 0.05 eV lower."}}}, "HSE06": {"method": {"name": "HSE06 supercell at one k-point, with the atoms relaxed from where r²SCAN left them after a search in PBEsol, and corrected for its size, with r²SCAN's changes of energy in a larger supercell of 140 atoms at four k-points", "program": "Our DFT code, after the semilocal runs in VASP 6.6.1, with our own scripts for the search, the relaxations and the size correction", "known_error": "As it's run here, against 33 measured levels of 4d and 5d metals on a site (21 in Si or Ge), this method was 0.12 eV off on average, or 10% of the gap (32% at worst), and mostly too high, where guessing mid-gap is 26% off. Any that it didn't find in the gap (6) count as at its edge. That passed our mark. For impurities of all sorts it missed our pass mark in Ge, since it lacked over a fifth of the levels and it often mistook the change from one guest to another: 30 levels were 24% of the gap off on average, and mostly too high. The tests of the method as it's run here weren't blind: the calculation, and our rules for which values count, were refined after results on those cases had been seen, though nothing was fitted to them."}, "values": {"host_band_gap_eV": 0.68, "stable_charges": [2, 1, 0], "further_charges_may_be_stable": true, "transition_levels": [{"charges": "+2/+1", "rests_on": "a hydrogen-like model with r²SCAN's band mass", "above_valence_band_eV": 0.66, "below_conduction_band_eV": 0.02, "kind": "shallow donor"}, {"charges": "+1/0", "rests_on": "a hydrogen-like model with r²SCAN's band mass", "above_valence_band_eV": 0.68, "below_conduction_band_eV": 0.0, "kind": "shallow donor"}]}}, "DD-RSH-CAM": {"method": {"name": "DD-RSH-CAM supercell at one k-point, with the atoms relaxed from where r²SCAN left them after a search in PBEsol, and corrected for its size, with r²SCAN's changes of energy in a larger supercell of 140 atoms at four k-points", "program": "Our DFT code, after the semilocal runs in VASP 6.6.1, with our own scripts for the search, the relaxations and the size correction", "known_error": "As it's run here, against 31 measured levels of 4d and 5d metals on a site (21 in Si or Ge), this method was 0.17 eV off on average, or 13% of the gap (32% at worst), and mostly too high, where guessing mid-gap is 25% off. Any that it didn't find in the gap (6) count as at its edge. That passed our mark. It gave no value for 2 more. For impurities of all sorts it missed our pass mark in Ge, since it lacked over a fifth of the levels and it often mistook the change from one guest to another: 30 levels were 23% of the gap off on average, and mostly too high. The tests of the method as it's run here weren't blind: the calculation, and our rules for which values count, were refined after results on those cases had been seen, though nothing was fitted to them."}, "values": {"host_band_gap_eV": 0.68, "stable_charges": [2, 1, 0], "further_charges_may_be_stable": true, "transition_levels": [{"charges": "+2/+1", "rests_on": "a hydrogen-like model with r²SCAN's band mass", "above_valence_band_eV": 0.66, "below_conduction_band_eV": 0.02, "kind": "shallow donor"}, {"charges": "+1/0", "rests_on": "a hydrogen-like model with r²SCAN's band mass", "above_valence_band_eV": 0.68, "below_conduction_band_eV": 0.0, "kind": "shallow donor"}]}}}, "agreement": "The functionals r²SCAN, HSE06 and DD-RSH-CAM agree that this defect can turn positive (a donor level), and that it is stable at a charge of +2, +1 and 0. A level counts here however deep it is, and needn't dope the crystal. Further charges may be stable in each. Of the levels that can be compared, (+1/0) differs most: r²SCAN, HSE06 and DD-RSH-CAM make it shallow by the same hydrogen-like model, and differ by 1% of the gap. These results aren't independent: the hybrids start from r²SCAN's structures and spins, or from each other's, and try no other charge, and r²SCAN takes HSE06's band edges.", "formation_energy_from_the_elements_in_mid_gap": {"about": "The guest comes from its element at 0 K, and any atom that it replaces returns to its own, so no compound limits their chemical potentials. The Fermi level is in the middle of HSE06's gap, and each method has its own lowest charge there. The elements have r²SCAN's structures and magnetic orders in each method, but for weak moments and moves worth under 0.05 eV, and any change that r²SCAN found in a larger supercell is added in each. Unless it's noted otherwise, the r²SCAN and rev-vdW-DF2 values are VASP's, shifted by our DFT code's difference from it on single points in r²SCAN. The HSE06 value comes from the same code and supercells as its levels, with no dispersion forces. The rev-vdW-DF2 value comes from single points in VASP on r²SCAN's structures and spins, at each charge within 0.5 eV of the lowest in r²SCAN. HSE06's and rev-vdW-DF2's formation energies haven't been checked against measurements. HSE06's value rests on elemental Nb, and a hybrid is poorly suited to a metal with partly filled d bands.", "r²SCAN": {"program": "VASP, shifted towards our DFT code", "charge": 2, "energy_eV": -4.58}, "HSE06": {"program": "our DFT code", "charge": 2, "energy_eV": -4.62, "by_charge_with_fermi_level_at_valence_band_top_eV": {"+2": -5.3}}, "rev-vdW-DF2": {"program": "VASP, shifted towards our DFT code", "charge": 2, "energy_eV": -4.4}, "agreement": {"on_the_sign": "they agree", "spread_eV": 0.22, "spread_as_percent_of_the_mean_size": 5}}, "explaining_quantities": {"about": "These are for the first supercell, and the charges that came out stable, except those whose energy is only an estimate. Each functional relaxes from the last one's structure, and stops once it's predicted to gain under 8 meV more (16 in r²SCAN, after its first step), so distances may be a few hundredths of an Å off its own minimum, or still the last one's. One k-point can split bonds that should be equal, by as much as 6% for a soft centre in a narrow gap, and so a splitting of that size doesn't show a real distortion. A guest's move off its site may be false too. Orbitals are Kohn–Sham ones at the supercell's one k-point, which misses the band edges, and count from that functional's own valence-band top with no correction for the cell's charge, so they aren't transition levels. The nearest atoms needn't all be bonded.", "host_band_edges_on_r²SCAN's_structure_with_the_mean_potentials_aligned": {"r²SCAN": {"valence_band_top_eV": 0.0, "conduction_band_bottom_eV": 0.08}, "HSE06": {"valence_band_top_eV": -0.49, "conduction_band_bottom_eV": 0.19}}, "host_static_permittivity_in_HSE06_principal_values": [12.0, 12.0, 13.5], "r²SCAN": {"moments_and_shares": "within VASP's atomic spheres", "nearest_atoms_of_the_replaced_atom_Å": {"N": [2.16, 2.16, 2.16, 2.17]}, "by_charge": {"+2": {"nearest_atoms_Å": {"N": [1.97, 1.98, 1.98, 1.99]}, "guest_off_its_site_Å": 0.0, "largest_move_of_a_host_atom_Å": 0.2, "the_cell's_moment_μB": 0, "highest_filled_orbital": {"eV": -0.21, "percent_on_the_guest": 0}, "lowest_empty_orbital": {"eV": 1.24, "percent_on_the_guest": 2}}}}, "HSE06": {"moments_and_shares": "Hirshfeld's and Voronoi's, in our DFT code", "nearest_atoms_of_the_replaced_atom_Å": {"N": [2.16, 2.16, 2.16, 2.17]}, "by_charge": {"+2": {"nearest_atoms_Å": {"N": [1.95, 1.97, 1.97, 1.97]}, "guest_off_its_site_Å": 0.01, "largest_move_of_a_host_atom_Å": 0.22, "the_cell's_moment_μB": 0, "highest_filled_orbital": {"eV": -0.26, "percent_on_the_guest": 0}, "lowest_empty_orbital": {"eV": 1.86, "percent_on_the_guest": 2}}}}, "DD-RSH-CAM": {"moments_and_shares": "Hirshfeld's and Voronoi's, in our DFT code", "nearest_atoms_of_the_replaced_atom_Å": {"N": [2.16, 2.16, 2.16, 2.17]}, "by_charge": {"+2": {"nearest_atoms_Å": {"N": [1.95, 1.96, 1.96, 1.96]}, "guest_off_its_site_Å": 0.01, "largest_move_of_a_host_atom_Å": 0.23, "the_cell's_moment_μB": 0, "highest_filled_orbital": {"eV": -0.28, "percent_on_the_guest": 0}, "lowest_empty_orbital": {"eV": 2.03, "percent_on_the_guest": 2}}}}}, "structure": {"host": {"relaxed_in": "r²SCAN", "relaxed_by": "our DFT code", "cell": {"a": 3.547, "c": 5.722}, "sites": [["In", "2b", "1/3", "2/3", 0], ["N", "2b", "1/3", "2/3", 0.3794]], "starting_structure": "a measured one from the Crystallography Open Database"}, "defect_in_r²SCAN": {"supercell_vectors_Å": [[10.642, 0.0, 0.0], [5.321, 9.217, 0.0], [0.0, 0.0, 11.444]], "the_16_nearest_atoms_from_the_guest_by_charge_Å": {"+2": [["N", -0.01, 0.0, 1.97], ["N", 0.01, 1.88, -0.63], ["N", 1.64, -0.93, -0.63], ["N", -1.64, -0.94, -0.62], ["In", 1.8, -1.04, 2.86], ["In", 1.77, -1.03, -2.89], ["In", 0.0, 2.04, -2.89], ["In", 0.0, 2.08, 2.86], ["N", -0.01, -0.01, -3.54], ["In", -1.81, -1.04, 2.86], ["In", -1.78, -1.03, -2.89], ["In", -1.76, -3.1, 0.01], ["In", -3.57, 0.03, 0.01], ["In", 3.57, 0.03, 0.01], ["In", 1.81, 3.08, 0.01], ["In", 1.77, -3.1, 0.01]]}}}, "notes": {"on all the methods": ["Charges from +2 to 0 were calculated, in a supercell of 72 atoms whose images lie 10.6 Å apart. There, at one mean-value k-point, away from Γ, VASP relaxed 14 defect structures with PBEsol, and then, with r²SCAN, the best at each charge that the defect held. A relaxation stops, often at its first step in the second functional, once it is predicted to gain under 4 meV more in the first or 8 meV in the second (16 after its first step), and that gain is counted. One that runs out of steps may have up to 50 meV left. The size correction (after Kumagai and Oba) uses a static permittivity of 12.0 to 13.5 by axis, from our DFT code's perturbation theory with HSE06. That permittivity may not be converged. Of the structures in PBEsol, 4 began from random distortions, at a charge of +2. Where PBEsol left other forms near the best there, the lowest few were relaxed in r²SCAN too. That stage found no clearly lower state that is counted.", "With so narrow a gap in r²SCAN the bands are far from parabolic, so the band mass is rough, and so is a shallow level's depth.", "Only the nearest neighbours are listed, so longer bonds may be left out.", "Every value leaves out spin–orbit coupling.", "The host was relaxed with its symmetry kept. On a coarser k-mesh that both codes took, VASP's gap with the supercell's PAW files differs from our DFT code's in HSE06 by −0.010 eV (−1.4%), and in DD-RSH-CAM by +0.002 eV (+0.3%).", "DD-RSH-CAM's share of exact exchange comes from the electronic permittivity in HSE06, since r²SCAN nearly closes the gap, and wasn't made self-consistent. Fitted to the screening in the random-phase approximation on r²SCAN's bands, its inverse range is 1.35 Å⁻¹.", "The search can still miss a lower structure. In 91 settled defects of a random sample, twelve further random starting structures at each charge that they held lowered the least energy at some Fermi level by over 0.1 eV in 11, in r²SCAN's first supercell. The median of those falls was 0.4 eV (17% of the gap), and the largest 1.9 eV. Counting unstable charges too, 27 of 424 states fell by over 0.1 eV. This record's values include no such further random structures.", "To scale any error here, 0.1 eV is 15% of this crystal's gap in HSE06. The tests and other runs of ours that the methods' notes cite mostly used earlier builds of the programs."], "on r²SCAN": ["Its formation energy is below zero at every Fermi level, so either the crystal takes up this defect in bulk, or a competing phase that would limit it isn't listed.", "Aligned by the mean electrostatic potential, HSE06's valence-band top lies 0.49 eV below r²SCAN's, and its conduction-band bottom 0.11 eV above r²SCAN's, whose gap is 0.08 eV with the supercell's settings. Unless it is said below, a deep level stays put while those edges move, so its depth changes by that edge's shift.", "With r²SCAN, VASP also relaxed the states that are stable or nearly so in a larger supercell, of 140 atoms whose images lie 13.6 Å apart, and corrected them likewise. That changed their energies by −0.03 eV at +2. In that cell they and the perfect crystal were last relaxed with four k-points in place of one, which by itself changed their energies by up to 0.02 eV. The results include those changes, while the structures are the first cell's. Any other charge takes the change of the nearest one that was repeated. Counting from the valence-band top, the first cell alone gave (+2/+1) shallow, about 0.021 eV from the conduction-band bottom by a hydrogen-like model; (+1/0) shallow, under 0.01 eV from the conduction-band bottom by a hydrogen-like model.", "The level (+2/+1) is shallow: no deeper state of its electron was found by a search that began in PBEsol, and a hydrogen-like model with a calculated band mass of 0.062 free-electron masses binds it by roughly 0.021 eV. The level (+1/0) is shallow: no deeper state of its electron was found by a search that began in PBEsol, and a hydrogen-like model with a calculated band mass of 0.062 free-electron masses binds it by under 0.01 eV.", "At a charge of +2, it has 4 N at 1.98 Å, where In had 4 N at 2.16 Å.", "By these energies the crystal can't form from N₂ at 1000 K and 1 bar (−1.03 eV for N), so the growth that needs the least of that gas is taken, whether or not it is the best.", "Where Nb has a partly filled d or f shell, its levels are less sure, since r²SCAN misplaces such a shell. No run was made at a negative charge, since the search stops where PBEsol shows no level of the defect's own for more electrons, so such a state isn't ruled out.", "The chemical potentials rest on energies at 0 K in r²SCAN, by our DFT code, of the elements, the host and any competing phases, each relaxed within its symmetry and searched for lower magnetic states in small cells. Those phases were picked from lists of known and predicted crystals by earlier calculations and learned potentials' estimates, so one may have been missed. Unmeasured cells that seem to be only the host with a little of the guest weren't counted."], "on HSE06": ["Our DFT code then relaxed the perfect cell and two of the defect's structures in HSE06, on the same lattice. The perfect cell's atoms hardly moved. The valence-band top and the gap of 0.68 eV are HSE06's by our DFT code for the crystal's own cell, whose atoms were relaxed likewise, but on a k-mesh and with its symmetry kept. That hardly changed the gap.", "At each structure's end our DFT code searched for a lower electronic state, with the net spin free. The atoms were held in that search, so it can miss a state that is lower only once they have moved. For the states that count it found none more than 0.03 eV lower.", "With r²SCAN, VASP also relaxed the states that are stable or nearly so in a larger supercell, of 140 atoms whose images lie 13.6 Å apart, and corrected them likewise. That changed their energies by −0.03 eV at +2. In that cell they and the perfect crystal were last relaxed with four k-points in place of one, which by itself changed their energies by up to 0.02 eV. HSE06 wasn't run in that cell, and its energies at those charges are given the same changes. Any other charge takes the change of the nearest one that was repeated.", "As the Fermi level rises through the gap, the defect's charge goes from +2 to +1, then 0. (+2/+1) is shallow: no deeper state of its electron was found, and a hydrogen-like model with a calculated band mass of 0.062 free-electron masses binds it by roughly 0.021 eV. (+1/0) is shallow: no deeper state of its electron was found, and a hydrogen-like model with a calculated band mass of 0.062 free-electron masses binds it by under 0.01 eV. No negative state was found to be stable in the gap.", "Counting from the valence-band top, the study from r²SCAN's energies, in the same gap, has (+2/+1) shallow, about 0.021 eV from the conduction-band bottom by a hydrogen-like model; (+1/0) shallow, under 0.01 eV from the conduction-band bottom by a hydrogen-like model.", "At a charge of +2, it has 4 N at 1.96 Å, where In had 4 N at 2.16 Å.", "In HSE06 some of the charge is in a band at a charge of +1, so that state is left out.", "The defect's own relaxation in HSE06 gained 0.01 eV at +2.", "Where Nb has a partly filled d or f shell, its levels are less sure, since its starting structures and spins come from semilocal functionals, and a hybrid too can misplace such a shell. No run was made at a negative charge, since the search stops where PBEsol shows no level of the defect's own for more electrons, so such a state isn't ruled out.", "These further numbers aren't settled. A state at a charge of +1 isn't counted, since some of the charge is in a band. If it is counted, then by HSE06's own states, at +2 and +1, (+2/+1) lies 0.76 eV inside the conduction band. The energy of so spread an electron depends on the cell. At its one k-point, the perfect crystal's lowest empty level lies 1.30 eV above the conduction-band bottom, and the electron gains up to 0.12 eV by exchange with itself.", "A shallow level's depth isn't the hybrid's own, since the model takes the mass and permittivity that the study in r²SCAN used."], "on DD-RSH-CAM": ["Our DFT code then relaxed the perfect cell and two of the defect's structures in DD-RSH-CAM, on the same lattice. The perfect cell's atoms hardly moved. The valence-band top and the gap of 0.68 eV are DD-RSH-CAM's by our DFT code for the crystal's own cell, whose atoms were relaxed likewise, but on a k-mesh and with its symmetry kept. That hardly changed the gap. DD-RSH-CAM's share of exact exchange falls from 100% at short range to 14% at long range, which is the inverse of the crystal's electronic permittivity, and is half way between at 0.4 Å.", "At each structure's end our DFT code searched for a lower electronic state, with the net spin free. The atoms were held in that search, so it can miss a state that is lower only once they have moved. For the states that count it found none more than 0.03 eV lower.", "With r²SCAN, VASP also relaxed the states that are stable or nearly so in a larger supercell, of 140 atoms whose images lie 13.6 Å apart, and corrected them likewise. That changed their energies by −0.03 eV at +2. In that cell they and the perfect crystal were last relaxed with four k-points in place of one, which by itself changed their energies by up to 0.02 eV. DD-RSH-CAM wasn't run in that cell, and its energies at those charges are given the same changes. Any other charge takes the change of the nearest one that was repeated.", "As the Fermi level rises through the gap, the defect's charge goes from +2 to +1, then 0. (+2/+1) is shallow: no deeper state of its electron was found, and a hydrogen-like model with a calculated band mass of 0.062 free-electron masses binds it by roughly 0.021 eV. (+1/0) is shallow: no deeper state of its electron was found, and a hydrogen-like model with a calculated band mass of 0.062 free-electron masses binds it by under 0.01 eV. No negative state was found to be stable in the gap.", "Counting from the valence-band top, the study from r²SCAN's energies, in HSE06's gap of 0.7 eV, has (+2/+1) shallow, about 0.021 eV from the conduction-band bottom by a hydrogen-like model; (+1/0) shallow, under 0.01 eV from the conduction-band bottom by a hydrogen-like model.", "At a charge of +2, it has 4 N at 1.96 Å, where In had 4 N at 2.16 Å.", "In DD-RSH-CAM some of the charge is in a band at a charge of +1, so that state is left out.", "The defect's own relaxation in DD-RSH-CAM gained 0.02 eV at +2.", "Where Nb has a partly filled d or f shell, its levels are less sure, since its starting structures and spins come from semilocal functionals, and a hybrid too can misplace such a shell. No run was made at a negative charge, since the search stops where PBEsol shows no level of the defect's own for more electrons, so such a state isn't ruled out.", "These further numbers aren't settled. A state at a charge of +1 isn't counted, since some of the charge is in a band. If it is counted, then by DD-RSH-CAM's own states, at +2 and +1, (+2/+1) lies 0.79 eV inside the conduction band. The energy of so spread an electron depends on the cell. At its one k-point, the perfect crystal's lowest empty level lies 1.47 eV above the conduction-band bottom, and the electron gains up to 0.24 eV by exchange with itself.", "A shallow level's depth isn't the hybrid's own, since the model takes the mass and permittivity that the study in r²SCAN used."]}, "run_times": ["HSE06 single point, with a search for lower states, in our DFT code (72 atoms): 283 s on 8 vCPUs (AMD EPYC).", "HSE06 relaxation, with a search for lower states, in our DFT code, 3 runs (72 atoms): 118 to 951 s each on 8 vCPUs (AMD EPYC, Intel Xeon).", "HSE06 band edges of the host in our DFT code (4 atoms): 7 s on 16 vCPUs (AMD EPYC).", "HSE06 relaxation of the host's own cell in our DFT code (4 atoms): 11 s on 8 vCPUs (AMD EPYC).", "DD-RSH-CAM single point, with a search for lower states, in our DFT code (72 atoms): 389 s on 8 vCPUs (AMD EPYC).", "DD-RSH-CAM relaxation, with a search for lower states, in our DFT code, 3 runs (72 atoms): 257 to 1,045 s each on 8 vCPUs (AMD EPYC).", "DD-RSH-CAM band edges of the host in our DFT code, 2 runs (4 atoms): 10 to 19 s each on 16 vCPUs (AMD EPYC, Intel Xeon).", "DD-RSH-CAM relaxation of the host's own cell in our DFT code (4 atoms): 12 s on 8 vCPUs (AMD EPYC).", "HSE06 single point of a reference in our DFT code, 2 runs (1 atoms): 21 to 24 s each on 8 vCPUs (AMD EPYC).", "r²SCAN single point, with a search for lower states, in our DFT code, 2 runs (72 atoms): 39 to 141 s each on 8 vCPUs (AMD EPYC, Intel Xeon).", "r²SCAN single point of a reference in our DFT code, 2 runs (1 atoms): 5 to 9 s each on 8 vCPUs (AMD EPYC, Intel Xeon)."]}